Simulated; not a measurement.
{"formula": "V2IrPd5", "space_group": "Amm2", "property": "a calculation that gave no result", "of": {"calculation": "magnetocrystalline anisotropy", "settings": {"functional": "r2SCAN", "self-consistent": false}}, "method": {"name": "magnetocrystalline anisotropy, for the crystal as relaxed in r²SCAN", "program": "dft"}, "notes": ["The remaining notes are on the crystal's structure and ground state.", "r²SCAN can give a metal moments that are too large, or that the real one lacks, and can choose the wrong order."], "caution": "The crystal's structure or ground state is in some doubt; see the notes after the results.", "structure": {"cell": {"a": 4.413, "b": 5.417, "c": 9.592}, "sites": [["V", "2a", 0, 0, 0], ["V", "2b", 0.5, 0, 0.3473], ["Ir", "2a", 0, 0, 0.4997], ["Pd", "2b", 0.5, 0, 0.8436], ["Pd", "4d", 0, 0.2469, 0.2527], ["Pd", "4e", 0.5, 0.2479, 0.0894]], "relaxed_in": "r²SCAN", "starting_structure": "a calculated one from the Open Quantum Materials Database"}, "ground_state": {"method": "r²SCAN", "program": "dft", "energy_above_hull_meV_per_atom": 56, "magnetic_order": "antiferromagnetic", "kind_of_order_is_decided_in_this_method": false}, "notes_on_the_results": {"notes": ["The anisotropy is not settled, since spin–orbit coupling cants the spins or mixes the levels too strongly for second variation to hold. Second variation gives K = 1.54 MJ/m³, which isn't given as a value. Spin–orbit coupling is added to the collinear state by second variation. In r²SCAN the spin moments within atomic spheres are V1 ±1.39, V2 ±1.13, Ir ±0.17 μB. The finest k-mesh has 5,292 points, with 131 empty bands and a smearing of 0.1 eV.", "The remaining notes are on the crystal's structure and ground state.", "The magnetic order is undecided, since the lowest states are too close to rank with confidence.", "In its magnetic order, a distortion shifts atoms by up to 0.01 Å, which is averaged out in the structure that is given."]}, "run_times": {"this_calculation": ["r²SCAN single point with force-theorem magnetic anisotropy, 2 runs (16 atoms, 196 k-points, spin-polarised): 4.7 min and 22 min (1,568-point k-mesh for the non-self-consistent bands) on 16 vCPUs (Intel Xeon).", "r²SCAN single point with force-theorem magnetic anisotropy (16 atoms, 196 k-points, 5,292-point k-mesh for the non-self-consistent bands, spin-polarised): 46 min on 32 vCPUs (Intel Xeon).", "pymatgen, Ewald sums of magnetic dipoles: 1 s on 4 vCPUs (AMD EPYC).", "Together these used 31 vCPU-hours."]}}